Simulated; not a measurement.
{"formula": "Rb2Sc2SnS6", "space_group": "C2/m", "property": "orbital make-up of the electronic states", "method": {"name": "r²SCAN+rVV10, with Löwdin's projections of the states", "program": "our DFT code", "known_error": "In our tests on 61 crystals, our DFT code and VASP agreed within 0.05 eV on a centre and 1 point on a share nine times in ten, but another choice of orbitals often changes a share by 10 to 60% of itself, and typically moves a centre by 0.1 eV, or by 0.3 for an early metal's d and 0.7 for a metal's p."}, "notes": ["Our DFT code projects the states on free atoms' orbitals, made orthogonal by Löwdin's method, and our own script averages over energy, so counts and shares are approximate.", "A shell's centre is the mean energy of the middle 80% of its filled states, over all its element's atoms, and its marks are the means around their 10% and 90% points. Its count includes its share of the bonds, so a formally empty shell has one too.", "Energies are from the valence-band top, and states are counted down to −17 eV. A shell may have gaps between its marks, so its centre is a mean and needn't be a level. Weight in a distant band can pull a mark far out, and the centre too.", "The shares of the highest filled and the lowest empty state are means over any states that are degenerate with them. Those within 0.3 eV can differ, since a flatter band nearby can outweigh that state.", "The rest of the states lies in shells that aren't named, such as most elements' outer s, or in no orbital, as between the atoms. Most metals' empty p shells aren't projected on, so their neighbours' counts and shares take in part of that weight.", "The d shell of Sc is wide enough to take in part of the neighbours' states, so its weight in the filled states can be too high.", "These states are calculated without spin–orbit coupling, which would split Rb 4p and Sn 5p.", "The remaining notes are on the crystal's structure and ground state.", "The gap in r²SCAN+rVV10 is typically 20 to 30% too narrow, by our tests."], "values": {"filled_shells": {"Rb 4p": {"electrons_per_atom": 6.0, "centre_eV": -10.33, "lower_mark_eV": -10.9, "upper_mark_eV": -10.1}, "Sc 3d": {"electrons_per_atom": 1.5, "centre_eV": null, "lower_mark_eV": null, "upper_mark_eV": -1.0}, "Sn 5s": {"electrons_per_atom": 1.1, "centre_eV": -7.58, "lower_mark_eV": -12.8, "upper_mark_eV": -5.9}, "Sn 5p": {"electrons_per_atom": 2.0, "centre_eV": null, "lower_mark_eV": null, "upper_mark_eV": -2.3}, "S 3p": {"electrons_per_atom": 4.9, "centre_eV": -1.7, "lower_mark_eV": -3.6, "upper_mark_eV": -0.5}}, "shares_within_0.3_eV_of_the_valence_band_top_percent": {"S 3p": 95, "Sc 3d": 2, "Sn 5p": 1, "the rest": 2}, "shares_within_0.3_eV_of_the_conduction_band_bottom_percent": {"Sc 3d": 42, "Sn 5s": 26, "S 3p": 25, "the rest": 7}, "shares_of_the_highest_filled_state_percent": {"S 3p": 96, "Sn 5p": 1, "Sc 3d": 1, "the rest": 1}, "shares_of_the_lowest_empty_state_percent": {"Sc 3d": 44, "Sn 5s": 25, "S 3p": 23, "the rest": 8}}, "structure": {"cell": {"a": 6.499, "b": 11.272, "c": 8.089, "beta": 105.87}, "sites": [["Rb", "4g", 0, 0.1683, 0], ["Sc", "4h", 0, 0.3327, 0.5], ["Sn", "2c", 0, 0, 0.5], ["S", "4i", 0.2678, 0, 0.3182], ["S", "8j", 0.2282, 0.1646, 0.6829]], "relaxed_in": "r²SCAN+rVV10", "starting_structure": "a calculated one from the Alexandria database"}, "ground_state": {"method": "r²SCAN+rVV10", "program": "our DFT code", "energy_above_hull_meV_per_atom": 13, "magnetic_order": "none"}, "notes_on_the_results": {"notes": ["Part of Sc 3d lies far down, among the s bands, which pull its lower mark down to −9.1 eV, and can pull its centre too, which comes out at −2.33 eV, so neither is given as a value.", "Part of Sn 5p lies far down, among the s bands, which pull its lower mark down to −11.9 eV, and can pull its centre too, which comes out at −5.83 eV, so neither is given as a value.", "The highest energy at which Rb 4p holds most of the states is −10.02 eV, and the next band begins 3.65 eV above that."]}, "run_times": {"this_property": ["Our DFT code, r²SCAN+rVV10 single point with density of states (11 atoms, 100 k-points, 700-point k-mesh for the density of states): 42 s on 16 vCPUs (Intel Xeon)."]}}